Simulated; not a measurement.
{"formula": "Na3PbF6", "space_group": "R3", "property": "relaxed structure and formation energy", "method": {"name": "r²SCAN", "program": "dft", "known_error": "On oxides and halides in our tests, it missed measured formation enthalpies by 0.07 eV per atom and volumes by 1% on average. Its competing phases and elements may have used any of our builds. Put on one zero, their energies agreed within 0.13 meV per atom in nine of ten, but about one magnetic run in fifty ended in another state."}, "notes": ["A learned potential took the relaxation's first steps, and DFT finished it. No distortion of lower symmetry was looked for, except any that an order of spins or orbitals brings, so the crystal may be unstable against one.", "The values with spin–orbit coupling rest on a further run, with no atom moved and the spins started along c. All the others leave it out. In our tests on four compounds of Pb, formation energies lay 0.12 eV per atom below measured enthalpies on average without the coupling, and 0.03 below with it.", "The hull is built from a list of measured and predicted phases of these elements, in the same method. Most of those were relaxed by a learned potential and then loosely by DFT, which in a few left the potential's cell as it was.", "Without spin–orbit coupling, which lowers free atoms of Tl, Pb, Bi and Po, the cohesive energy is too high.", "A label such as Na1 counts that element's sites, in the structure's order.", "The formation energy is relative to bcc Na, fcc Pb and F₂ molecules.", "Our list of phases has no other structure of this formula, so none was compared.", "Its gap is called direct or indirect in the zone of the magnetic cell, which is twice as large as the crystal's primitive cell and folds its bands.", "r²SCAN can choose the wrong magnetic order, or give one to a crystal that really has none."], "caution": "Some of these results are doubtful; see the notes after them.", "structure": {"cell": {"a": 5.818, "c": 14.976}, "sites": [["Na", "3a", 0, 0, 0], ["Na", "3a", 0, 0, 0.2136], ["Na", "3a", 0, 0, 0.499], ["Pb", "3a", 0, 0, 0.7123], ["F", "9b", 0.038, 0.3716, 0.7724], ["F", "9b", 0.0496, 0.6694, 0.2777]], "relaxed_in": "r²SCAN", "before_relaxation": {"source": "a calculated one from the Alexandria database", "space_group": "R3", "cell": {"a": 5.913, "c": 15.44}, "sites": [["Na", "3a", 0, 0, 0], ["Na", "3a", 0, 0, 0.2127], ["Na", "3a", 0, 0, 0.4979], ["Pb", "3a", 0, 0, 0.709], ["F", "9b", 0.0384, 0.3645, 0.7727], ["F", "9b", 0.0472, 0.6698, 0.2769]]}}, "values": {"formation_energy_eV_per_atom": -2.659, "energy_above_hull_meV_per_atom": 64, "cohesive_energy_eV_per_atom": 3.79, "band_gap_eV": 0.41, "gap_is_direct": false, "least_direct_gap_eV": 0.7, "density_g_per_cm3": 4.43, "volume_Å3_per_atom": 14.63, "magnetic_order": "antiferromagnetic", "kind_of_order_is_decided_in_this_method": true, "net_moment_μB_per_formula_unit": 0.0, "formation_energy_with_spin_orbit_eV_per_atom": -2.627, "band_gap_with_spin_orbit_eV": 0.41, "dimensions_of_bonding": 3, "is_polar": true, "nearest_neighbours_Å": {"Na–F": 2.25, "Pb–F": 2.25}, "neighbours": {"Na1": "6 F (3 at 2.26 and 3 at 2.34 Å) [NaF₆ octahedron, angles 79 to 107°]", "Na2": "6 F (3 at 2.29 and 3 at 2.36 Å) [NaF₆ octahedron, angles 78 to 104°]", "Na3": "6 F (3 at 2.25 and 3 at 2.36 Å) [NaF₆ octahedron, angles 75 to 105°]", "Pb": "6 F at 2.25 Å [PbF₆ octahedron, angles 79 to 105°]", "F1": "3 Na (1 at 2.25, 1 at 2.34 and 1 at 2.36 Å) and 1 Pb at 2.25 Å", "F2": "1 Pb at 2.25 Å and 3 Na (1 at 2.26, 1 at 2.29 and 1 at 2.36 Å)"}, "shortest_distances_of_other_pairs_Å": {"Na–Pb": 3.19, "Na–Na": 3.2}, "lowest_mixture_of_other_formulas": [{"formula": "Na2PbF6", "space_group": "P4_2/mnm", "share_of_atoms": 0.45, "formation_energy_eV_per_atom": -2.577, "structure_is_by_analogy": true}, {"formula": "NaF", "space_group": "Fm-3m", "share_of_atoms": 0.4, "formation_energy_eV_per_atom": -2.951, "structure_is_from": "the Materials Project"}, {"formula": "PbF2", "space_group": "Fm-3m", "share_of_atoms": 0.15, "formation_energy_eV_per_atom": -2.557, "structure_is_from": "the Materials Project"}], "energy_above_that_mixture_meV_per_atom": 64}, "notes_on_the_results": {"notes": ["Through its 6 F, Na1 shares a face with 1 Na, edges with 3 Pb, and corners with 9 Na (Na–F–Na 113 to 131°). Through its 6 F, Na2 shares a face with 1 Na, edges with 3 Na, and corners with 3 Na (Na–F–Na 113°) and 6 Pb. Through its 6 F, Na3 shares a face with 1 Pb, edges with 3 Na, and corners with 6 Na (Na–F–Na 130 to 131°) and 3 Pb. Through its 6 F, Pb shares a face with 1 Na, edges with 3 Na, and corners with 9 Na.", "Spin–orbit coupling changes the gap by at most a third, and on average narrows the direct gaps by under a third of the least one, so the bands are taken not to be inverted by it.", "In r²SCAN, a gap as narrow as this crystal's is often half the real one, or less.", "By the formula's charges, its Pb has a partly filled s shell, so in the real crystal those ions may split into two valences, and have no moments. In our tests the lowest forms of BaBiO₃, SrBiO₃ and BiO₂ had two Bi sites and no moments."]}, "run_times": {"relaxation_and_ground_state": ["The learned potential PET-MAD, first guess at the structure, which DFT may not use (10 atoms): 11 s on 4 vCPUs (Intel Xeon).", "r²SCAN single point, 4 runs (10 atoms): from 7 s (5×5×5 k-mesh, light settings) to 22 s (128 k-points, spin-polarised, light settings) on 4 vCPUs (Intel Xeon), summing to 62 s.", "r²SCAN single point, 6 runs (spin-polarised): from 3 s (20 atoms, 64 k-points, light settings) to 28 s (20 atoms, 350 k-points) on 16 vCPUs, summing to 96 s.", "r²SCAN relaxation (10 atoms, 320 k-points, spin-polarised, 5 steps): 30 s on 16 vCPUs (Intel Xeon).", "r²SCAN single point with band energies, 3 runs (20 atoms, spin-polarised): from 22 s (36 k-points, bands at 14 k-points) to 3.1 min (350 k-points, bands at 244 k-points) on 16 vCPUs, summing to 4.2 min.", "r²SCAN+SOC single point with band energies, 2 runs (20 atoms, 36 k-points): 21 s (bands at 14 k-points) and 1.8 min (with a search for the band edges over many further k-points) on 16 vCPUs.", "Together these used 2.3 vCPU-hours."]}}